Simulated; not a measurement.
{"subject": "2H-MoS₂ with O on 2.08% of the S sites (7.7×10²⁰ cm⁻³)", "series": ["Dopants on 2.08% of the S sites of 2H-MoS₂ (7.7×10²⁰ cm⁻³)", "O on S in 2H-MoS₂"], "host": {"name": "2H-MoS₂", "space_group": "P6_3/mmc", "conventional_vectors_ang": {"a": [3.173, 0.0, 0.0], "b": [-1.587, 2.748, 0.0], "c": [0.0, 0.0, 12.436]}, "about": "Its lattice was relaxed beforehand in our DFT code, with r²SCAN+rVV10. It's the bulk layered crystal, and not a monolayer. Where the cell has several layers, only one holds a dopant.", "conduction_edge_at": "0.53 of the way from Γ to K", "valence_edge_at": "Γ"}, "cell": {"about": "One neutral dopant in a periodic cell with the undoped lattice, so the dopants form an ordered array, all of them substitutional, with no pairs, clusters or compensating defects. It doesn't show whether so much can be dissolved, or how much of it would be active in a real sample. In particular, one neutral dopant can't form a negative DX centre by taking another's electron.", "formula": "Mo24S47O", "nearest_dopants_apart_ang": 11.0, "vectors_ang": [[0.0, 10.992, 0.0], [-9.52, 5.496, 0.0], [0.0, 0.0, 12.436]]}, "structure": {"method": "r²SCAN+rVV10 in VASP 6.6.1 (our patched build), on a k-mesh of 3×3×3, through Γ, with our own optimiser. PBEsol first relaxed 6 starts with no symmetry in a cell of 72 atoms: the dopant on its site, with its neighbours moved out or in, with a bond broken in either of two ways, and shaken. r²SCAN+rVV10 then relaxed the lowest few there, each with the symmetry that it nearly had, and the best once more with no symmetry and a bond stretched. A form with less symmetry is taken only if it's lower by about 0.03 eV. In r²SCAN+rVV10, a dopant whose valence differs from the replaced atom's began with a moment, and unless one is given lost it, or was lower without it. A hybrid's own relaxation, which wasn't run, might trap a carrier that this leaves free.", "site": "S site, beside 3 Mo", "point_group": "3m", "keeps_the_site's_symmetry": true, "dopant's_move_ang": 0.5, "bonds_ang": ["Mo 2.068", "Mo 2.068", "Mo 2.068"], "the_replaced_atom's_bonds_ang": ["Mo 2.405", "Mo 2.405", "Mo 2.405"], "atoms_near_the_dopant_ang": ["O 0.000 0.000 0.000", "Mo 0.000 1.758 1.089", "Mo -1.522 -0.879 1.089", "Mo 1.522 -0.879 1.089", "S 0.000 0.000 2.736", "S -1.554 2.701 -0.501", "S 3.116 -0.005 -0.501", "S 1.554 2.701 -0.501", "S -1.562 -2.696 -0.501", "S -3.116 -0.005 -0.501", "S 1.562 -2.696 -0.501", "Mo 3.162 1.825 1.051", "Mo 0.000 -3.651 1.051", "Mo -3.162 1.825 1.051", "S 0.000 1.827 -3.600", "S -1.582 -0.913 -3.600", "S 1.582 -0.913 -3.600", "S -1.572 2.748 2.607", "S 3.166 -0.012 2.607", "S 1.572 2.748 2.607", "S -1.593 -2.736 2.607", "S -3.166 -0.012 2.607", "S 1.593 -2.736 2.607"]}, "lattice_strain": {"method": "r²SCAN+rVV10 in VASP 6.6.1 (our patched build): the doped cell's stress, less the undoped cell's and corrected for the plane waves' cutoff and the forces left on its atoms, over the host's stiffness. This is the strain that would free the cell, to first order, averaged over the dopant's orientations. It includes the free carriers' own effect. The bands below are at the undoped lattice, and the gap's further change is the undoped host's under this strain, in r²SCAN+rVV10.", "known_error": "Against measured lattices, for 17 dopants in Si, Ge, diamond, GaAs, GaSb and two oxides, the median error in the strain over the dopants' density was 0.25 Å³, or 9%, with every sign right, which passed our check. In those oxides, Nb's in SrTiO₃ was 1% too large, and Sn's in In₂O₃ 37% too small. It has no layered host.", "mean_linear_strain_percent": -0.165, "by_axis_percent": {"across c": -0.285, "along c": 0.074}, "linear_strain_over_the_dopants'_density_ang3": -2.15, "gap's_further_change_eV": 0.009}, "bands": {"method": "Each method is a self-consistent run in VASP 6.6.1 (our patched build) on the structure above, with a Gaussian smearing of 0.08 eV and no spin–orbit coupling. Our own script unfolds its orbitals by projecting them on the host's Bloch states. A doped cell's band edge is where most of the weight of the host's edge state has gone, so the dopant's own states may lie in the gap beyond it. Where the dopant splits degenerate states, an edge or valley is the mean of those that fold onto one k-point of the cell. Changes are from the same cell with no dopant, and an edge's own shift is against the mean potential at the cores of the host's atoms beyond the dopant's neighbours. A share on an atom is that of the weight within all the atoms' spheres. Carriers count as free where over half of their orbital (or 35%, if that gives a whole number of them) lies on the host's few states nearest the edge, or nearly all on its nearest dozen, and the edge itself holds some. Two filled orbitals that share one such state evenly count as one. The plane waves reach 430 eV, with the PAW files Mo_sv, O_GW and S_GW.", "known_error": "It missed our check on the differences between one host's dopants. In our tests on F in ZnO and Al in Si, a cutoff of 620 eV with finer grids moved the meta-GGAs' change of gap, Fermi level and mass by at most 1%. For Al in 54 atoms of Si, a finer k-mesh moved HSE06's by 3%, 1% and under 1%. The array's shape matters. For 147 dopants in two shapes of cell, scaled to one concentration, r²SCAN's change of gap differed by a median of 0.012 eV (28% of it), and for one in ten by over 0.04 eV, or more than its own size.", "HSE06, a screened hybrid": {"k_mesh": "2×2×2, shifted off Γ", "spin": "It was run without spin.", "outcome": "It gives no free carriers.", "undoped_gap_eV": 1.489, "gap_change_eV": 0.015, "conduction_edge": {"shift_eV": 0.035, "weight_kept_percent": 95, "on_the_dopant_percent": 0.4}, "valence_edge": {"shift_eV": 0.02, "weight_kept_percent": 98, "on_the_dopant_percent": 1.0}, "gap_between_the_cell's_filled_and_empty_bands_at_the_k_points_run_eV": 1.369, "next_valleys": [{"band": "conduction", "at": "K", "from_the_edge_when_undoped_eV": 0.001, "change_eV": -0.08}], "conduction_band_at_the_level_that_one_electron_for_each_dopant_would_reach": {"slope_over_the_undoped_band's": 0.95, "at_each_pair_of_k_points": [0.97, 0.94], "with_only_the_seven_nearest_put_down_to_the_array": 0.96, "with_the_array's_own_slowing": 0.95, "weight_kept_percent": 92, "on_the_dopant_percent": 0.8, "mostly_in_its_shell": "p", "on_the_replaced_atom_when_undoped_percent": 0.6}, "notes": ["The cell's own gap is narrower than that between these edges, since other states lie between them."]}, "r²SCAN, a meta-GGA": {"k_mesh": "5×5×5, through Γ", "spin": "It was run without spin.", "outcome": "It gives no free carriers.", "undoped_gap_eV": 1.03, "gap_change_eV": 0.013, "conduction_edge": {"shift_eV": 0.035, "weight_kept_percent": 87, "on_the_dopant_percent": 0.4, "split_between": [{"shift_eV": -0.019, "weight_percent": 9}, {"shift_eV": 0.036, "weight_percent": 88}]}, "valence_edge": {"shift_eV": 0.021, "weight_kept_percent": 98, "on_the_dopant_percent": 1.0}, "gap_between_the_cell's_filled_and_empty_bands_at_the_k_points_run_eV": 0.977, "next_valleys": [{"band": "conduction", "at": "K", "from_the_edge_when_undoped_eV": 0.065, "change_eV": -0.076}], "notes": ["The cell's own gap is narrower than that between these edges, since other states lie between them."]}, "TASK, a meta-GGA made for band gaps": {"k_mesh": "5×5×5, through Γ", "spin": "It was run without spin.", "outcome": "It gives no free carriers.", "undoped_gap_eV": 1.226, "gap_change_eV": 0.009, "conduction_edge": {"shift_eV": 0.03, "weight_kept_percent": 97, "on_the_dopant_percent": 0.4}, "valence_edge": {"shift_eV": 0.022, "weight_kept_percent": 98, "on_the_dopant_percent": 1.0}, "gap_between_the_cell's_filled_and_empty_bands_at_the_k_points_run_eV": 1.038, "next_valleys": [{"band": "conduction", "at": "K", "from_the_edge_when_undoped_eV": -0.071, "change_eV": -0.072}], "conduction_band_at_the_level_that_one_electron_for_each_dopant_would_reach": {"slope_over_the_undoped_band's": 0.96, "at_each_pair_of_k_points": [0.98, 0.93], "with_only_the_seven_nearest_put_down_to_the_array": 1.01, "with_the_array's_own_slowing": 0.98, "weight_kept_percent": 87, "on_the_dopant_percent": 0.8, "mostly_in_its_shell": "p", "on_the_replaced_atom_when_undoped_percent": 0.6}, "notes": ["The cell's own gap is narrower than that between these edges, since other states lie between them.", "In this method the undoped conduction band has another state 0.07 eV further into the gap than the edge that is followed, and so a narrower gap than is given."]}, "LAK, a meta-GGA made for gaps and bonding": {"k_mesh": "5×5×5, through Γ", "spin": "It was run without spin.", "outcome": "It gives no free carriers.", "undoped_gap_eV": 1.08, "gap_change_eV": 0.011, "conduction_edge": {"shift_eV": 0.031, "weight_kept_percent": 94, "on_the_dopant_percent": 0.4}, "valence_edge": {"shift_eV": 0.02, "weight_kept_percent": 98, "on_the_dopant_percent": 1.0}, "gap_between_the_cell's_filled_and_empty_bands_at_the_k_points_run_eV": 1.003, "next_valleys": [{"band": "conduction", "at": "K", "from_the_edge_when_undoped_eV": 0.04, "change_eV": -0.072}], "conduction_band_at_the_level_that_one_electron_for_each_dopant_would_reach": {"slope_over_the_undoped_band's": 0.98, "at_each_pair_of_k_points": [1.02, 0.94], "with_only_the_seven_nearest_put_down_to_the_array": 0.99, "with_the_array's_own_slowing": 0.99, "weight_kept_percent": 85, "on_the_dopant_percent": 0.9, "mostly_in_its_shell": "p", "on_the_replaced_atom_when_undoped_percent": 0.6}, "notes": ["The cell's own gap is narrower than that between these edges, since other states lie between them."]}, "agreement": "The methods agree on the number of free carriers. At the undoped lattice the gap widens in HSE06, r²SCAN and LAK, and changes by no more than 0.01 eV in TASK."}, "run_times": ["PBEsol relaxation of a doped cell in VASP, 6 runs (72 atoms): 742 to 1,607 s each on 8 vCPUs (AMD EPYC).", "r²SCAN+rVV10 relaxation of a doped cell in VASP, 2 runs (72 atoms): 1,325 to 2,390 s each on 32 vCPUs (AMD EPYC).", "r²SCAN+rVV10 stress of the doped cell in VASP (72 atoms): 3,772 s on 32 vCPUs (AMD EPYC).", "r²SCAN+rVV10 stress of the undoped cell in VASP (72 atoms): 3,371 s on 32 vCPUs (AMD EPYC).", "r²SCAN bands of the doped cell in VASP (72 atoms): 1,800 s on 32 vCPUs (AMD EPYC).", "r²SCAN bands of the undoped cell in VASP (72 atoms): 1,466 s on 32 vCPUs (AMD EPYC).", "TASK bands of the doped cell in VASP (72 atoms): 2,240 s on 32 vCPUs (AMD EPYC).", "TASK bands of the undoped cell in VASP (72 atoms): 1,360 s on 32 vCPUs (AMD EPYC).", "LAK bands of the doped cell in VASP (72 atoms): 2,016 s on 32 vCPUs (Intel Xeon).", "LAK bands of the undoped cell in VASP (72 atoms): 1,058 s on 32 vCPUs (Intel Xeon).", "HSE06 bands of the doped cell in VASP (72 atoms): 8,049 s on 32 vCPUs (AMD EPYC).", "HSE06 bands of the undoped cell in VASP (72 atoms): 10,938 s on 32 vCPUs (AMD EPYC)."]}